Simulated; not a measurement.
{"formula": "Cs2In3Cl5", "space_group": "C2/m", "property": "band gap", "method": {"name": "HSE06, without phonons or spin–orbit coupling, but for the values that name the coupling", "program": "dft", "known_error": "In our tests on 31 oxides and halides of Zn, Cd, Ga, In, Ge, Sn or Sb, HSE06's gap was nearly always narrower than the measured one, by 0.55 eV on average."}, "notes": ["Coordinates of k are in the reciprocal axes of the conventional cell."], "caution": "The crystal's structure or ground state is in some doubt; see the notes after the results.", "values": {"band_gap_eV": 1.99, "gap_type": "indirect", "valence_top_at": "zone-boundary point k = (0, 0, 0.5)", "conduction_bottom_at": "zone-boundary point k = (0.5, 0.5, 0)", "least_direct_gap_eV": 2.31, "least_direct_gap_at": "zone-boundary point k = (0.5, 0.5, 0)", "band_gap_with_spin_orbit_eV": 1.98}, "structure": {"cell": {"a": 16.899, "b": 4.392, "c": 10.373, "beta": 119.79}, "sites": [["Cs", "4i", 0.1455, 0, 0.7621], ["In", "2a", 0, 0, 0], ["In", "4i", 0.3806, 0, 0.6633], ["Cl", "2d", 0, 0.5, 0.5], ["Cl", "4i", 0.2432, 0, 0.3599], ["Cl", "4i", 0.3742, 0, -0.0002]], "relaxed_in": "r²SCAN+rVV10", "starting_structure": "a calculated one from the Alexandria database"}, "ground_state": {"method": "r²SCAN+rVV10", "program": "dft", "energy_above_hull_meV_per_atom": 119, "band_gap_eV": 1.56, "magnetic_order": "none"}, "notes_on_the_results": {"notes": ["The gap with spin–orbit coupling is HSE06's, less the 0.01 eV that the coupling takes from the gap in r²SCAN on this structure.", "The remaining notes are on the crystal's structure and ground state.", "The crystal's relaxation moved far from the starting structure."]}, "run_times": {"this_property": ["HSE06 single point with band energies (10 atoms, 36 k-points, bands at 4 k-points): 18 s on 16 vCPUs (Intel Xeon).", "r²SCAN single point, 2 runs (10 atoms): 12 s (36 k-points) and 24 s (120 k-points) on 4 vCPUs (Intel Xeon).", "r²SCAN single point with band energies (10 atoms, 36 k-points, bands at 66 k-points): 8 s on 16 vCPUs (Intel Xeon).", "r²SCAN single point with band energies, 2 runs (10 atoms, 36 k-points): 19 s (bands at 15 k-points) and 25 s (bands at 37 k-points) on 4 vCPUs (Intel Xeon).", "r²SCAN+SOC single point with band energies (10 atoms, 36 k-points, with a search for the band edges over many further k-points): 14 s on 16 vCPUs (Intel Xeon).", "Together these used 16 vCPU-minutes.", "Of these, the runs added for a study of the band edges with spin–orbit coupling (methods run: r²SCAN, r²SCAN+SOC) used 11 vCPU-minutes.", "A calculation may also rest on runs that weren't added for it."]}}